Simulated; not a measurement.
{"formula": "Zn(NO3)2", "space_group": "R3", "property": "band gap under pressure", "method": {"name": "r²SCAN+rVV10, from cells of slightly less and more volume with the shape and atoms relaxed, at 0 K", "program": "dft", "known_error": "In our tests of r²SCAN on nine mostly stiff crystals without moments, the gap's dE/d ln V was on average 1.0 eV from the measured one and its dE/dP 7 meV per GPa, though a soft crystal's error per GPa can be many times that."}, "notes": ["Its molecules, chains or layers are only weakly bound to one another, so the modulus, and any slope per GPa, is rough.", "The remaining notes are on the crystal's structure and ground state.", "The gap of an oxide of Zn, Cd, In or tetravalent Sn in r²SCAN+rVV10 is often half the real one."], "caution": "Some of these results are doubtful; see the notes after them.", "structure": {"cell": {"a": 4.59, "c": 15.607}, "sites": [["Zn", "3a", 0, 0, 0], ["N", "3a", 0, 0, 0.251], ["N", "3a", 0, 0, 0.4169], ["O", "9b", 0.0621, 0.6703, 0.9181], ["O", "9b", 0.0622, 0.3916, 0.083]], "relaxed_in": "r²SCAN+rVV10", "starting_structure": "a calculated one from the Alexandria database"}, "values": {"gap_slope_with_pressure_meV_per_GPa": -7.2, "gap_slope_with_log_volume_eV": 0.26, "least_direct_gap_slope_with_log_volume_eV": -0.71, "hydrostatic_bulk_modulus_GPa": 35.8}, "ground_state": {"method": "r²SCAN+rVV10", "program": "dft", "energy_above_hull_meV_per_atom": 67, "band_gap_eV": 2.07, "magnetic_order": "none"}, "notes_on_the_results": {"notes": ["With 2% less and more volume (steps of 0.02 in ln V), and the shape and atoms relaxed, the pressure changes by +0.78 and −0.65 GPa, which is a bulk modulus of 35.8 GPa. Each 1% of volume changes a by 0.19% and c by 0.62%.", "The r²SCAN+rVV10 gap changes by −5 meV when squeezed and by +5 meV when stretched, so dE/d ln V is 0.26 eV and dE/dP is −7.2 meV per GPa.", "The least direct gap changes by +14 meV when squeezed and by −14 meV when stretched, so its dE/d ln V is −0.71 eV and its dE/dP is 19.9 meV per GPa.", "A slope of under 1 eV in the volume is within the method's error, so even its sign is unsure.", "The remaining notes are on the crystal's structure and ground state.", "The crystal lies 67 meV per atom above another structure of this formula, one built by analogy with a form of CoN₂O₆, in space group R-3."]}, "run_times": {"this_property": ["r²SCAN+rVV10 relaxation in a fixed cell, 5 runs (9 atoms, 448 k-points): from 6 s (1 step) to 17 s (4 steps) on 16 vCPUs (Intel Xeon), summing to 59 s.", "r²SCAN+rVV10 single point with band energies, 3 runs (9 atoms, 100 k-points): from 7 s to 8 s (both of those: bands at 39 k-points) on 4 vCPUs (Intel Xeon), summing to 22 s.", "Together these used 17 vCPU-minutes."]}}